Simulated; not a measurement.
{"formula": "SrCuAlGe2", "space_group": "I-4m2", "property": "optical response and colour of a metal", "method": {"name": "r²SCAN", "program": "dft", "known_error": "In our tests on 21 metals, its reflectance near 633 nm missed the measured one by 4 percentage points in the median, but by 19 to 28 in copper, TiN and AuAl₂, and in an earlier test by 38 in VN."}, "notes": ["The spectrum is that of independent particles, without local fields or spin–orbit coupling. The free electrons' damping isn't calculated, but taken as 0.1 eV. The transitions between bands are smeared by 0.1 eV, and their lifetimes, which would smooth peaks and dips, are left out.", "A reflectance is a flat surface's at normal incidence, and the colour is that of its mirror reflection in daylight. They and ε are means over polarisations. The film is free-standing and has that mean ε, and the sunlight is AM1.5G. The sphere is far smaller than the wavelength, and a value for a range is a mean over photon energy.", "r²SCAN puts the filled d bands of Cu too high, so any transitions from them begin too low, in a true metal by some tenths of an eV.", "The lowest plasmon is taken as the first energy at which ε₁ rises through zero with an ε₂ under 2, or under 5 if that zero is sharp. The strongest peak of energy loss can lie far higher. Over 8 eV ε₁ often grazes zero, so the plasmon can be many eV wide, and another zero could have counted. Its energy hasn't been tested against measurement."], "values": {"unscreened_plasma_energy_of_free_electrons_eV": 3.44, "least_unscreened_plasma_energy_over_polarisations_eV": 3.12, "polarisation_of_plasmon_and_onset": "across c", "lowest_plasmon_eV": 14.38, "interband_onset_eV": null, "reflectance_percent": {"450 nm": 56, "550 nm": 48, "633 nm": 46, "650 nm": 45}, "permittivity_at_633_nm": {"ε1": 6.4, "ε2": 19}, "interband_ε2": {"0.5 eV": 22, "0.75 eV": 17, "1 eV": 17, "1.25 eV": 17, "1.5 eV": 20, "2 eV": 19, "3 eV": 18, "5 eV": 8.4}, "colour_CIELAB": {"L*": 75, "a*": 0, "b*": -7, "C*": 7}, "sunlight_absorbed_by_an_opaque_piece_percent": 50, "daylight_through_a_10_nm_film_percent": 24, "width_of_hyperbolic_range_eV": 0.0, "absorption_of_a_small_sphere_in_water_um2_per_um3": {"400 to 700 nm": 10, "700 to 1350 nm": 6.1}, "mean_interband_ε2_from_800_to_2500_nm": 18}, "structure": {"cell": {"a": 4.265, "c": 10.797}, "sites": [["Sr", "2a", 0, 0, 0], ["Cu", "2c", 0, 0.5, 0.25], ["Al", "2d", 0, 0.5, 0.75], ["Ge", "4e", 0, 0, 0.3789]], "relaxed_in": "r²SCAN", "starting_structure": "a calculated one from the Alexandria database"}, "ground_state": {"method": "r²SCAN", "program": "dft", "energy_above_hull_meV_per_atom": 60, "magnetic_order": "none"}, "notes_on_the_results": {"notes": ["The free electrons' plasma energy is 3.44 eV (3.6 across c and 3.1 along c). The plasmon is given for light polarised across c, where the crystal conducts best. That polarisation's ε₁ first rises through zero at 0.97 eV, but with an ε₂ of 15 that is too damped to count as a plasmon. The lowest zero that is sharp, or has little loss, is the plasmon at 14.38 eV.", "Up to 8 eV, the mean ε₂ of the transitions between bands has local peaks of 22 at 1.7 eV and 23 at 2.7 eV. For light polarised across c, the ε₂ of the transitions between bands is already over 1 at 0.3 eV, the lowest energy that is looked at, so no onset is given. A clear window, in which it stays under 1 just above the plasmon, is looked for only where the plasmon lies under 5 eV.", "At 633 nm, by axis, ε is 9.4 + 10i across c and 0.47 + 38i along c. Depending on the polarisation, it reflects 37% across c and 63% along c, a contrast of 26 points.", "The absorption of a small sphere of it in water has no strong, clear peak between 0.5 and 5 eV, but rises to 64 μm² per μm³ by 5 eV. The sphere's plasmon needs ε₁ near −3.5 and a small ε₂.", "From 1.98 eV to 3.15 eV, ε₁ is negative for one polarisation and positive for another, and that is the widest of several such stretches. But to count as hyperbolic it has to be larger in size than ε₂ in both, and no such range is 0.05 eV wide. Within that stretch it comes nearest at 2.72 eV, where ε is 8.2 + 24i across c and −7.1 + 21i along c."]}, "run_times": {"this_property": ["r²SCAN single point with independent-particle optics (5 atoms, 576 k-points, 65 bands, k·p interpolation between the k-points): 43 s on 4 vCPUs (AMD EPYC)."]}}